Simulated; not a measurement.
{"formula": "C16H23N3O5", "space_group": "P1", "property": "electric field gradients and quadrupole couplings", "method": {"name": "r²SCAN+rVV10", "program": "dft", "known_error": "In our tests on 74 crystals, 83 quadrupole couplings of various elements lay typically 10% from the measured ones, and within 25% four times in five, though small ones can be far off."}, "notes": ["The gradients are for atoms at rest. Vzz is the tensor's principal value of largest size. A coupling is the size of eQVzz/h, for the isotope's tabulated quadrupole moment Q (Stone, IAEA, INDC(NDS)-0833, 2021). A site's number counts its element's sites in the structure's order.", "Our tests had no ²H, and no ¹⁴N in a molecule. Where water or a CH₃, NH₃ or NH₄ group turns, a measured coupling is an average, and can be far smaller.", "The remaining notes are on the crystal's structure and ground state.", "In a crystal of molecules, the gap in r²SCAN+rVV10 was typically 35 to 45% narrower than by G₀W₀ in our tests."], "caution": "Some of these results are doubtful; see the notes after them.", "structure": {"cell": {"a": 5.285, "b": 5.594, "c": 14.055, "alpha": 80.27, "beta": 83.21, "gamma": 76.45}, "sites": [["C", "1a", 0, 0, 0], ["C", "1a", 0.007, 0.8815, 0.6069], ["C", "1a", 0.1087, 0.1661, 0.0522], ["C", "1a", 0.1461, 0.0897, 0.7227], ["C", "1a", 0.2122, 0.6768, 0.629], ["C", "1a", 0.2197, 0.8561, 0.1953], ["C", "1a", 0.2803, 0.3101, 0.9819], ["C", "1a", 0.3469, 0.8823, 0.7454], ["C", "1a", 0.3586, 0.3128, 0.32], ["C", "1a", 0.3804, 0.6752, 0.6978], ["C", "1a", 0.393, 0.5673, 0.3344], ["C", "1a", 0.6299, 0.5283, 0.3923], ["C", "1a", 0.7063, 0.6931, 0.8394], ["C", "1a", 0.8155, 0.882, 0.541], ["C", "1a", 0.8949, 0.3415, 0.1045], ["C", "1a", 0.9798, 0.089, 0.6539], ["H", "1a", 0.1266, 0.2492, 0.7594], ["H", "1a", 0.1061, 0.2324, 0.4242], ["H", "1a", 0.1594, 0.8657, 0.969], ["H", "1a", 0.1643, 0.4348, 0.9268], ["H", "1a", 0.2036, 0.3372, 0.272], ["H", "1a", 0.236, 0.5162, 0.5924], ["H", "1a", 0.2179, 0.6565, 0.3759], ["H", "1a", 0.3666, 0.4206, 0.0207], ["H", "1a", 0.4351, 0.1827, 0.9456], ["H", "1a", 0.5354, 0.5136, 0.7145], ["H", "1a", 0.4898, 0.8792, 0.4322], ["H", "1a", 0.5409, 0.208, 0.2884], ["H", "1a", 0.6054, 0.7714, 0.2225], ["H", "1a", 0.6322, 0.5252, 0.8664], ["H", "1a", 0.6532, 0.0437, 0.5327], ["H", "1a", 0.7963, 0.7434, 0.8966], ["H", "1a", 0.766, 0.241, 0.1528], ["H", "1a", 0.7786, 0.4726, 0.051], ["H", "1a", 0.8502, 0.661, 0.7777], ["H", "1a", 0.8268, 0.2518, 0.6348], ["H", "1a", 0.8675, 0.9034, 0.0484], ["H", "1a", 0.8929, 0.1146, 0.9404], ["H", "1a", 0.9778, 0.449, 0.1458], ["O", "1a", -0.0037, 0.8288, 0.2177], ["O", "1a", 0.2965, 0.0132, 0.1195], ["O", "1a", 0.2964, 0.1778, 0.4114], ["O", "1a", 0.4992, 0.8996, 0.8139], ["O", "1a", 0.7979, 0.3341, 0.3948], ["N", "1a", 0.4289, 0.7291, 0.2436], ["N", "1a", 0.6339, 0.7169, 0.4397], ["N", "1a", 0.8337, 0.6969, 0.4955]], "relaxed_in": "r²SCAN+rVV10", "starting_structure": "a measured one from the Crystallography Open Database"}, "values": {"sites": {"C1": {"Vzz_1e21_V_per_m2": 0.65, "asymmetry": 0.79}, "C2": {"Vzz_1e21_V_per_m2": 2.15, "asymmetry": 0.33}, "C3": {"Vzz_1e21_V_per_m2": 4.78, "asymmetry": 0.04}, "C4": {"Vzz_1e21_V_per_m2": 2.03, "asymmetry": 0.36}, "C5": {"Vzz_1e21_V_per_m2": 3.14, "asymmetry": 0.07}, "C6": {"Vzz_1e21_V_per_m2": -2.28, "asymmetry": 0.88}, "C7": {"Vzz_1e21_V_per_m2": 0.54, "asymmetry": 0.66}, "C8": {"Vzz_1e21_V_per_m2": -3.6, "asymmetry": 0.08}, "C9": {"Vzz_1e21_V_per_m2": 3.65, "asymmetry": 0.42}, "C10": {"Vzz_1e21_V_per_m2": 1.93, "asymmetry": 0.31}, "C11": {"Vzz_1e21_V_per_m2": 2.87, "asymmetry": 0.49}, "C12": {"Vzz_1e21_V_per_m2": 3.28, "asymmetry": 0.54}, "C13": {"Vzz_1e21_V_per_m2": 4.45, "asymmetry": 0.06}, "C14": {"Vzz_1e21_V_per_m2": 2.78, "asymmetry": 0.3}, "C15": {"Vzz_1e21_V_per_m2": 0.83, "asymmetry": 0.78}, "C16": {"Vzz_1e21_V_per_m2": 3.07, "asymmetry": 0.13}, "H1": {"Vzz_1e21_V_per_m2": 2.91, "asymmetry": 0.07, "isotope": "2H", "quadrupole_coupling_size_MHz": 0.201, "highest_NQR_line_MHz": 0.155}, "H2": {"Vzz_1e21_V_per_m2": 3.19, "asymmetry": 0.17, "isotope": "2H", "quadrupole_coupling_size_MHz": 0.221, "highest_NQR_line_MHz": 0.175}, "H3": {"Vzz_1e21_V_per_m2": 2.8, "asymmetry": 0.04, "isotope": "2H", "quadrupole_coupling_size_MHz": 0.194, "highest_NQR_line_MHz": 0.147}, "H4": {"Vzz_1e21_V_per_m2": 2.84, "asymmetry": 0.03, "isotope": "2H", "quadrupole_coupling_size_MHz": 0.196, "highest_NQR_line_MHz": 0.149}, "H5": {"Vzz_1e21_V_per_m2": 2.71, "asymmetry": 0.07, "isotope": "2H", "quadrupole_coupling_size_MHz": 0.187, "highest_NQR_line_MHz": 0.144}, "H6": {"Vzz_1e21_V_per_m2": 2.82, "asymmetry": 0.04, "isotope": "2H", "quadrupole_coupling_size_MHz": 0.195, "highest_NQR_line_MHz": 0.148}, "H7": {"Vzz_1e21_V_per_m2": 2.54, "asymmetry": 0.03, "isotope": "2H", "quadrupole_coupling_size_MHz": 0.175, "highest_NQR_line_MHz": 0.133}, "H8": {"Vzz_1e21_V_per_m2": 2.8, "asymmetry": 0.03, "isotope": "2H", "quadrupole_coupling_size_MHz": 0.193, "highest_NQR_line_MHz": 0.147}, "H9": {"Vzz_1e21_V_per_m2": 2.8, "asymmetry": 0.04, "isotope": "2H", "quadrupole_coupling_size_MHz": 0.193, "highest_NQR_line_MHz": 0.147}, "H10": {"Vzz_1e21_V_per_m2": 2.93, "asymmetry": 0.09, "isotope": "2H", "quadrupole_coupling_size_MHz": 0.203, "highest_NQR_line_MHz": 0.156}, "H11": {"Vzz_1e21_V_per_m2": 2.46, "asymmetry": 0.24, "isotope": "2H", "quadrupole_coupling_size_MHz": 0.17, "highest_NQR_line_MHz": 0.138}, "H12": {"Vzz_1e21_V_per_m2": 2.7, "asymmetry": 0.09, "isotope": "2H", "quadrupole_coupling_size_MHz": 0.186, "highest_NQR_line_MHz": 0.144}, "H13": {"Vzz_1e21_V_per_m2": 3.41, "asymmetry": 0.2, "isotope": "2H", "quadrupole_coupling_size_MHz": 0.236, "highest_NQR_line_MHz": 0.189}, "H14": {"Vzz_1e21_V_per_m2": 2.69, "asymmetry": 0.09, "isotope": "2H", "quadrupole_coupling_size_MHz": 0.186, "highest_NQR_line_MHz": 0.143}, "H15": {"Vzz_1e21_V_per_m2": 2.64, "asymmetry": 0.1, "isotope": "2H", "quadrupole_coupling_size_MHz": 0.182, "highest_NQR_line_MHz": 0.141}, "H16": {"Vzz_1e21_V_per_m2": 2.79, "asymmetry": 0.1, "isotope": "2H", "quadrupole_coupling_size_MHz": 0.193, "highest_NQR_line_MHz": 0.149}, "H17": {"Vzz_1e21_V_per_m2": 2.84, "asymmetry": 0.03, "isotope": "2H", "quadrupole_coupling_size_MHz": 0.196, "highest_NQR_line_MHz": 0.149}, "H18": {"Vzz_1e21_V_per_m2": 2.83, "asymmetry": 0.03, "isotope": "2H", "quadrupole_coupling_size_MHz": 0.196, "highest_NQR_line_MHz": 0.148}, "H19": {"Vzz_1e21_V_per_m2": 2.66, "asymmetry": 0.08, "isotope": "2H", "quadrupole_coupling_size_MHz": 0.184, "highest_NQR_line_MHz": 0.141}, "H20": {"Vzz_1e21_V_per_m2": 2.86, "asymmetry": 0.08, "isotope": "2H", "quadrupole_coupling_size_MHz": 0.198, "highest_NQR_line_MHz": 0.152}, "H21": {"Vzz_1e21_V_per_m2": 2.8, "asymmetry": 0.03, "isotope": "2H", "quadrupole_coupling_size_MHz": 0.194, "highest_NQR_line_MHz": 0.147}, "H22": {"Vzz_1e21_V_per_m2": 2.82, "asymmetry": 0.04, "isotope": "2H", "quadrupole_coupling_size_MHz": 0.195, "highest_NQR_line_MHz": 0.148}, "H23": {"Vzz_1e21_V_per_m2": 2.75, "asymmetry": 0.03, "isotope": "2H", "quadrupole_coupling_size_MHz": 0.19, "highest_NQR_line_MHz": 0.144}, "O1": {"Vzz_1e21_V_per_m2": -13.2, "asymmetry": 0.57, "isotope": "17O", "quadrupole_coupling_size_MHz": 8.17, "highest_NQR_line_MHz": 2.32}, "O2": {"Vzz_1e21_V_per_m2": 16.6, "asymmetry": 0.52, "isotope": "17O", "quadrupole_coupling_size_MHz": 10.3, "highest_NQR_line_MHz": 2.95}, "O3": {"Vzz_1e21_V_per_m2": -15.6, "asymmetry": 0.97, "isotope": "17O", "quadrupole_coupling_size_MHz": 9.63, "highest_NQR_line_MHz": 2.56}, "O4": {"Vzz_1e21_V_per_m2": 17.3, "asymmetry": 0.68, "isotope": "17O", "quadrupole_coupling_size_MHz": 10.7, "highest_NQR_line_MHz": 2.99}, "O5": {"Vzz_1e21_V_per_m2": -14.6, "asymmetry": 0.3, "isotope": "17O", "quadrupole_coupling_size_MHz": 9.05, "highest_NQR_line_MHz": 2.67}, "N1": {"Vzz_1e21_V_per_m2": -9.61, "asymmetry": 0.21, "Vzz_axis": "at 86° to the line to its nearest atom, an H", "isotope": "14N", "quadrupole_coupling_size_MHz": 4.75, "highest_NQR_line_MHz": 3.82}, "N2": {"Vzz_1e21_V_per_m2": -7.32, "asymmetry": 0.87, "Vzz_axis": "at 89° to the line to its nearest atom, an H", "isotope": "14N", "quadrupole_coupling_size_MHz": 3.62, "highest_NQR_line_MHz": 3.5}, "N3": {"Vzz_1e21_V_per_m2": -10.5, "asymmetry": 0.41, "Vzz_axis": "at 41° to its shortest bond (to C)", "isotope": "14N", "quadrupole_coupling_size_MHz": 5.19, "highest_NQR_line_MHz": 4.42}}}, "ground_state": {"method": "r²SCAN+rVV10", "program": "dft", "energy_above_hull_meV_per_atom": 186, "magnetic_order": "none"}, "notes_on_the_results": {"notes": ["By Löwdin's projections, N1's p orbital along the axis of Vzz holds 1.67 electrons, and the two across it 1.22 each on average; N2's p orbital along the axis of Vzz holds 1.55 electrons, and the two across it 1.19 each on average; N3's p orbital along the axis of Vzz holds 1.57 electrons, and the two across it 1.10 each on average. These counts move charge from anions to cations, so they compare only between sites with like neighbours, and to about 0.03 electron. In our tests such counts followed large changes of a gradient, but not always those of about 10%.", "Where the asymmetry is near 1, Vzz's sign and axis say little."]}, "run_times": {"this_property": ["r²SCAN+rVV10 single point with electric field gradients (47 atoms, 120 k-points): 16 s on 16 vCPUs (AMD EPYC).", "r²SCAN+rVV10 single point (47 atoms, 120 k-points): 24 s on 16 vCPUs (AMD EPYC).", "Together these used 11 vCPU-minutes."]}}